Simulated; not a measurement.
{"formula": "Sc3Mg2Ru", "space_group": "Cmmm", "property": "optical response and colour of a metal", "method": {"name": "r²SCAN", "program": "dft", "known_error": "In our tests on 21 metals, its reflectance near 633 nm missed the measured one by 4 percentage points in the median, but by 19 to 28 in copper, TiN and AuAl₂, and in an earlier test by 38 in VN."}, "notes": ["The spectrum is that of independent particles, without local fields or spin–orbit coupling. The free electrons' damping isn't calculated, but taken as 0.1 eV. The transitions between bands are smeared by 0.1 eV, and their lifetimes, which would smooth peaks and dips, are left out.", "A reflectance is a flat surface's at normal incidence, and the colour is that of its mirror reflection in daylight. They and ε are means over polarisations. The film is free-standing and has that mean ε, and the sunlight is AM1.5G. The sphere is far smaller than the wavelength, and a value for a range is a mean over photon energy.", "The lowest plasmon is taken as the first energy at which ε₁ rises through zero with an ε₂ under 2, or under 5 if that zero is sharp. The strongest peak of energy loss can lie far higher. Over 8 eV ε₁ often grazes zero, so the plasmon can be many eV wide, and another zero could have counted. Its energy hasn't been tested against measurement."], "caution": "The crystal's structure or ground state is in some doubt; see the notes after the results.", "values": {"unscreened_plasma_energy_of_free_electrons_eV": 2.41, "least_unscreened_plasma_energy_over_polarisations_eV": 2.05, "polarisation_of_plasmon_and_onset": "along c", "lowest_plasmon_eV": 12.24, "interband_onset_eV": null, "reflectance_percent": {"450 nm": 49, "550 nm": 55, "633 nm": 56, "650 nm": 56}, "permittivity_at_633_nm": {"ε1": -1.1, "ε2": 21}, "interband_ε2": {"0.5 eV": 79, "0.75 eV": 52, "1 eV": 28, "1.25 eV": 20, "1.5 eV": 22, "2 eV": 21, "3 eV": 11, "5 eV": 6.9}, "plasmonic_quality_−ε1/ε2_at_633_nm": 0.05, "colour_CIELAB": {"L*": 79, "a*": -2, "b*": 6, "C*": 6}, "sunlight_absorbed_by_an_opaque_piece_percent": 44, "daylight_through_a_10_nm_film_percent": 25, "width_of_hyperbolic_range_eV": 0.0, "absorption_of_a_small_sphere_in_water_um2_per_um3": {"400 to 700 nm": 18, "700 to 1350 nm": 5.8}, "mean_interband_ε2_from_800_to_2500_nm": 37}, "structure": {"cell": {"a": 4.727, "b": 14.004, "c": 7.557}, "sites": [["Sc", "4k", 0, 0, 0.2855], ["Sc", "8n", 0, 0.3248, 0.2952], ["Mg", "2b", 0.5, 0, 0], ["Mg", "2c", 0.5, 0, 0.5], ["Mg", "4i", 0, 0.1658, 0], ["Ru", "4j", 0, 0.1623, 0.5]], "relaxed_in": "r²SCAN", "starting_structure": "a calculated one from the Alexandria database"}, "ground_state": {"method": "r²SCAN", "program": "dft", "energy_above_hull_meV_per_atom": 10, "magnetic_order": "none"}, "notes_on_the_results": {"notes": ["The free electrons' plasma energy is 2.41 eV (2.3 along a, 2.1 along b and 2.8 along c). The plasmon is given for light polarised along c, where the crystal conducts best. That polarisation's ε₁ first rises through zero at 0.67 eV, but with an ε₂ of 48 that is too damped to count as a plasmon. The lowest zero that is sharp, or has little loss, is the plasmon at 12.24 eV.", "For light polarised along c, the ε₂ of the transitions between bands is already over 1 at 0.3 eV, the lowest energy that is looked at, so no onset is given. A clear window, in which it stays under 1 just above the plasmon, is looked for only where the plasmon lies under 5 eV.", "At 633 nm, by axis, ε is −0.91 + 20i along a, 0.64 + 22i along b and −3.1 + 21i along c. Depending on the polarisation, it reflects 55% along a, 55% along b and 58% along c, a contrast of 3 points.", "The absorption of a small sphere of it in water has no strong, clear peak between 0.5 and 5 eV, but rises to 76 μm² per μm³ by 5 eV. The sphere's plasmon needs ε₁ near −3.5 and a small ε₂.", "From 2.82 eV to 3.60 eV, ε₁ is negative for one polarisation and positive for another, and that is the widest of several such stretches. But to count as hyperbolic it has to be larger in size than ε₂ in both, and no such range is 0.05 eV wide. Within that stretch it comes nearest at 3.22 eV, where ε is −1.6 + 10i along a, −0.91 + 10i along b and 1.5 + 9.4i along c.", "The remaining notes are on the crystal's structure and ground state.", "Another structure of this formula, one from Alexandria in space group P4/mmm, lies 9 meV per atom below the crystal."]}, "run_times": {"this_property": ["r²SCAN single point with independent-particle optics (12 atoms, 216 k-points, 108-point k-mesh for the optics, 182 bands, k·p interpolation between the k-points): 1.8 min on 4 vCPUs (AMD EPYC)."]}}